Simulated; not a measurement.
{"formula": "Mg5Si2O8F2", "space_group": "P2_1/c", "property": "electronic permittivity and Born charges", "method": {"name": "HSE06 perturbation theory, with the ions held, on the structure from r²SCAN", "program": "dft", "known_error": "In our tests of HSE06 on 19 crystals without moments, the electronic permittivity was typically 2% from the measured one, and at worst 35% too low."}, "notes": ["The indices and the reflectance, at normal incidence, hold well below the gap and above the vibrations, and the polarisability is by Clausius and Mossotti's relation. A single permittivity is a mean over directions, and the single index and the reflectance follow from the mean electronic permittivity. The principal indices are listed lowest first, and the birefringence is their spread.", "Tensors have x along a and y in the plane of a and b, and a Born tensor is that of the atom at its site's listed position, with a row for each direction of the field. An element's sites are numbered in the structure's order.", "The structure's stability wasn't tested in HSE06.", "The remaining notes are on the crystal's structure and ground state.", "The gap in r²SCAN is typically 20 to 30% too narrow, by our tests."], "structure": {"cell": {"a": 7.784, "b": 4.726, "c": 10.232, "beta": 109.22}, "sites": [["Mg", "2a", 0, 0, 0], ["Mg", "4e", 0.1983, 0.0077, 0.3282], ["Mg", "4e", 0.4202, 0.0077, 0.1128], ["Si", "4e", 0.2041, 0.5768, 0.1443], ["O", "4e", 0.026, 0.725, 0.1678], ["O", "4e", 0.2066, 0.2353, 0.1453], ["O", "4e", 0.2079, 0.7218, 0.9991], ["O", "4e", 0.3762, 0.731, 0.2604], ["F", "4e", 0.3944, 0.2235, 0.9399]], "relaxed_in": "r²SCAN", "starting_structure": "a measured one from the Crystallography Open Database"}, "values": {"electronic_permittivity": 2.52, "refractive_index": 1.59, "principal_refractive_indices": [1.574, 1.584, 1.605], "birefringence": 0.03, "reflectance_below_the_gap": 0.052, "electronic_polarisability_Å3_per_formula_unit": 14.3, "electronic_permittivity_tensor": [[2.49, 0, 0.02], [0, 2.57, 0], [0.02, 0, 2.5]], "born_charges_e": [{"site": "Mg1", "mean": 1.97, "tensor": [[1.74, -0.09, 0.23], [-0.01, 2.2, 0], [0.25, -0.12, 1.96]]}, {"site": "Mg2", "mean": 2.1, "tensor": [[2.02, -0.05, -0.18], [0.01, 2.05, 0], [-0.18, 0.04, 2.23]]}, {"site": "Mg3", "mean": 2.07, "tensor": [[2.25, 0.12, 0.06], [0.01, 2.02, 0.02], [0.05, 0.04, 1.93]]}, {"site": "Si", "mean": 2.86, "tensor": [[2.7, 0.03, 0.14], [0.01, 3.14, 0.02], [0.07, 0, 2.74]]}, {"site": "O1", "mean": -1.71, "tensor": [[-1.97, 0.12, 0.11], [0.06, -1.63, -0.07], [0.1, -0.07, -1.54]]}, {"site": "O2", "mean": -1.75, "tensor": [[-1.42, 0.01, -0.06], [0.02, -2.39, 0], [-0.06, 0, -1.42]]}, {"site": "O3", "mean": -1.7, "tensor": [[-1.48, -0.09, 0.13], [-0.07, -1.62, 0.04], [0.17, 0.09, -2.0]]}, {"site": "O4", "mean": -1.71, "tensor": [[-1.77, -0.09, -0.33], [-0.06, -1.62, -0.07], [-0.35, -0.1, -1.73]]}, {"site": "F", "mean": -1.14, "tensor": [[-1.2, 0.17, 0.03], [0.16, -1.05, 0.1], [0.06, 0.12, -1.19]]}]}, "measured": ["Measured: refractive index 1.582 (chondrodite, at 589 nm, least principal value, synthetic).", "Measured: refractive index 1.634 (chondrodite, at 589 nm, greatest principal value).", "Measured: size of the birefringence 0.03 (chondrodite)."], "ground_state": {"method": "r²SCAN", "program": "dft", "energy_above_hull_meV_per_atom": 0, "magnetic_order": "none"}, "run_times": {"this_property": ["HSE06 single point (34 atoms, 9 k-points): 10 s on 16 vCPUs (AMD EPYC).", "HSE06 DFPT permittivity and Born charges with their ground state (34 atoms, 9 k-points, further k-points of its own for the field's response): 74 s on 16 vCPUs (AMD EPYC).", "Together these used 22 vCPU-minutes."]}}